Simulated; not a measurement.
{"formula": "SbSiSe3", "space_group": "R-3", "property": "refractive index and optical absorption", "method": {"name": "r²SCAN+rVV10 by independent particles, moved to HSE06's gap, without excitons, local fields, phonons or spin–orbit coupling", "program": "dft", "known_error": "In our tests on 54 crystals with direct gaps over 1.2 eV, it missed the refractive index measured below the gap by 3% on average, while Abbe numbers were about a quarter too high, and absorption near the edge was often only half the measured."}, "notes": ["Local fields would lower the index and the absorption most for light polarised perpendicular to its layers. In our tests on four layered semiconductors, that index less the one within the layers was 0.2 to 0.6 too high, so a large birefringence may be half the real one, and a small one many times too small or of the wrong sign. If p, d or f levels of Sb form a band edge, spin–orbit coupling mixes them, which can brighten a weak or forbidden transition, though not one that parity forbids, and can shrink the spread between polarisations.", "Coordinates of k are in the reciprocal axes of the conventional cell.", "The remaining notes are on the crystal's structure and ground state.", "Without spin–orbit coupling, a narrow gap in r²SCAN+rVV10 of a compound of Sb, Te, Hg or Tl can be too wide as well as too narrow."], "caution": "Some of these results are doubtful; see the notes after them.", "structure": {"cell": {"a": 6.701, "c": 20.375}, "sites": [["Sb", "6c", 0, 0, 0.1664], ["Si", "6c", 0, 0, 0.4439], ["Se", "18f", 0.0004, 0.3259, 0.5902]], "relaxed_in": "r²SCAN+rVV10", "starting_structure": "a guess, made by putting other elements into a known structure and scaling its cell"}, "values": {"refractive_index_at_long_wavelengths": 3.47, "electronic_permittivity": 12.0, "refractive_index_at_589_nm": 4.44, "refractive_index_at_589_nm_by_polarisation": {"across c": 4.78, "along c": 3.67}, "birefringence_at_long_wavelengths": 0.261, "birefringence_at_589_nm": 1.116, "abbe_number": null, "onset_of_direct_absorption_at_1_per_μm_eV": 1.39, "onset_above_band_gap_eV": 0.41, "onset_of_direct_absorption_at_10_per_μm_eV": 2.01, "direct_absorption_at_589_nm_per_μm": 16, "efficiency_of_an_ideal_solar_cell_0.5_μm_thick_by_direct_absorption_percent": 23.7}, "ground_state": {"method": "r²SCAN+rVV10", "program": "dft", "energy_above_hull_meV_per_atom": 24, "magnetic_order": "none"}, "notes_on_the_results": {"notes": ["Every transition is moved up by 0.25 eV, which makes the least direct gap 0.98 eV, as in HSE06. That is also its band gap.", "The transition across r²SCAN+rVV10's least direct gap, at the zone-boundary point k = (0, 0, 1.5), is weak: its Kane energy 2|p|²/m is 0.82 eV, as a mean over polarisations (0.00 across c and 2.5 along c). The first transition at that point whose mean Kane energy is 1 eV or more lies 1.06 eV higher.", "Direct absorption that is under 1 per μm, but can still matter in a thick piece, begins at the least direct gap of 0.98 eV.", "Some polarisation reaches 1 per μm at 1.04 eV, and at 1.52 eV all of them do, a spread of 0.48 eV. By axis, it is first reached at 1.52 eV across c and 1.04 eV along c.", "Up to 8 eV, the mean ε₂, smoothed, has peaks of 19 at 3.8 eV and 7.5 at 6.6 eV.", "Light of 589 nm lies above the direct gap, so the index there is the real part of a complex one, which we haven't tested and which can change fast with the wavelength. The mean index doesn't rise from 656 nm to 486, where it is 4.16 and 4.14, so it has no Abbe number.", "Sunlight (AM1.5G) offers 49.4 mA/cm² above the band gap of 0.98 eV, of which a film 500 nm thick on a mirror, with no reflection at its front, absorbs 37.7. With only the radiative loss of a perfect absorber with that gap, a film's efficiency would be 23.7%.", "Spin–orbit coupling, which is left out, narrows the least direct gap by 0.09 eV, and may move the onsets by as much.", "The onsets share the error of HSE06's gap. In our tests on 27 semiconductors to which it gave under 1 eV, HSE06 missed the measured gap by 0.2 eV on average."]}, "run_times": {"this_property": ["HSE06 single point with band energies (10 atoms, 4×4×4 k-mesh, bands at 1 k-point): 40 s on 16 vCPUs (AMD EPYC).", "r²SCAN+rVV10 single point with independent-particle optics, 2 runs (10 atoms, 162 k-points): 19 s (1 k-point for the optics, 16 empty bands) and 13 min (48 empty bands) on 4 vCPUs (AMD EPYC).", "Together these used 65 vCPU-minutes."]}}